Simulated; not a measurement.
{"series": "A free film of a compound in the phase α (corundum, R-3c) with (11-20) faces, 5 layers of cations thick, at its crystal's own lattice, bare", "what_changes": "the compound", "about": "These values are gathered from the members' own records, and the series may have further members that aren't given here. A pair of members is compared in the methods that have both. The methods disagree on it if two put it in opposite orders, each by more than any stated margin, and it's otherwise too close to tell if one is within that margin. Signs are counted likewise. A percentage is null where the mean size is within the margin. Agreement between methods doesn't show that they're right.", "quantities": [{"quantity": "the mean surface energy of its two faces, in J/m²", "methods_and_checks": ["Single points, in VASP unless another code is named, on r²SCAN+rVV10 structures that the learned potential PET-MAD searched, at 0 K with static nuclei. One-shot HSE06 is HSE06's energy and levels on r²SCAN+rVV10's orbitals, without self-consistency. r²SCAN+rVV10's bare surface energies, as means over Wulff shapes, against 17 measured on oxides, nearly all by calorimetry on powders: 28% off on average (our mark is 25%), and 7 are too large in size; the changes between them are 79% off (mark 50%), and 37 of 49 go the right way. This missed our marks. The measurements disagree too: monoclinic ZrO2 has 3.45 J/m² by its heat of solution (Radha et al., 2009), and 1.93 by that of adsorbing water (Drazin and Castro, 2015). r²SCAN+rVV10's shifts of the outer atoms, against 18 from diffraction on TiO2, Al2O3, MgO and ZnO: 64% off on average (our mark is 40%), and 12 are too large in size; 16 of 18 have the right sign. This missed our marks. A search with twice the effort, from another seed, found a lower form, by over 0.02 J/m², in 0 of 40 bare films that keep their phase. The largest gain was 0.00 J/m², or 0% of their mean surface energy. The records give the forms so found, but a film with no such start may have missed as much."], "members": [{"member": "Al2O3", "r²SCAN+rVV10": 2.532, "r²SCAN": 2.29, "PBEsol": 2.155, "LDA": 2.404, "one-shot HSE06": 2.126}, {"member": "Ga2O3", "r²SCAN+rVV10": 1.9, "r²SCAN": 1.621, "PBEsol": 1.452, "LDA": 1.757, "one-shot HSE06": 1.417}], "agreement": {"margin": 0.02, "all methods": {"on_each_member's_sign": {"agree": 2, "disagree": 0}, "on_each_pair's_order": {"agree": 1, "disagree": 0}}, "r²SCAN against r²SCAN+rVV10": {"on_each_member's_sign": {"agree": 2, "disagree": 0}, "on_each_pair's_order": {"agree": 1, "disagree": 0}, "mean_difference": -0.26, "mean_absolute_difference_as_percent_of_the_mean_size": 11.8, "mean_absolute_difference_in_changes_between_members_as_percent_of_their_mean_size": 5.9}, "PBEsol against r²SCAN+rVV10": {"on_each_member's_sign": {"agree": 2, "disagree": 0}, "on_each_pair's_order": {"agree": 1, "disagree": 0}, "mean_difference": -0.413, "mean_absolute_difference_as_percent_of_the_mean_size": 18.6, "mean_absolute_difference_in_changes_between_members_as_percent_of_their_mean_size": 11.2}, "LDA against r²SCAN+rVV10": {"on_each_member's_sign": {"agree": 2, "disagree": 0}, "on_each_pair's_order": {"agree": 1, "disagree": 0}, "mean_difference": -0.136, "mean_absolute_difference_as_percent_of_the_mean_size": 6.1, "mean_absolute_difference_in_changes_between_members_as_percent_of_their_mean_size": 2.4}, "one-shot HSE06 against r²SCAN+rVV10": {"on_each_member's_sign": {"agree": 2, "disagree": 0}, "on_each_pair's_order": {"agree": 1, "disagree": 0}, "mean_difference": -0.445, "mean_absolute_difference_as_percent_of_the_mean_size": 20.1, "mean_absolute_difference_in_changes_between_members_as_percent_of_their_mean_size": 12.2}}}, {"quantity": "the film's energy over the compound's usual crystal, in meV per cation", "methods_and_checks": ["Single points, in VASP unless another code is named, on r²SCAN+rVV10 structures that the learned potential PET-MAD searched, at 0 K with static nuclei. One-shot HSE06 is HSE06's energy and levels on r²SCAN+rVV10's orbitals, without self-consistency. r²SCAN+rVV10's bare surface energies, as means over Wulff shapes, against 17 measured on oxides, nearly all by calorimetry on powders: 28% off on average (our mark is 25%), and 7 are too large in size; the changes between them are 79% off (mark 50%), and 37 of 49 go the right way. This missed our marks. The measurements disagree too: monoclinic ZrO2 has 3.45 J/m² by its heat of solution (Radha et al., 2009), and 1.93 by that of adsorbing water (Drazin and Castro, 2015). r²SCAN+rVV10's shifts of the outer atoms, against 18 from diffraction on TiO2, Al2O3, MgO and ZnO: 64% off on average (our mark is 40%), and 12 are too large in size; 16 of 18 have the right sign. This missed our marks. A search with twice the effort, from another seed, found a lower form, by over 0.02 J/m², in 0 of 40 bare films that keep their phase. The largest gain was 0.00 J/m², or 0% of their mean surface energy. The records give the forms so found, but a film with no such start may have missed as much."], "members": [{"member": "Al2O3", "r²SCAN+rVV10": 561.8, "r²SCAN": 508.1, "PBEsol": 478.2, "LDA": 533.4, "one-shot HSE06": 471.7}, {"member": "Ga2O3", "r²SCAN+rVV10": 457.8, "r²SCAN": 420.2, "PBEsol": 375.6, "LDA": 418.5, "one-shot HSE06": 414.8}], "agreement": {"margin": 3.0, "all methods": {"on_each_member's_sign": {"agree": 2, "disagree": 0}, "on_each_pair's_order": {"agree": 1, "disagree": 0}}, "r²SCAN against r²SCAN+rVV10": {"on_each_member's_sign": {"agree": 2, "disagree": 0}, "on_each_pair's_order": {"agree": 1, "disagree": 0}, "mean_difference": -45.6, "mean_absolute_difference_as_percent_of_the_mean_size": 9.0, "mean_absolute_difference_in_changes_between_members_as_percent_of_their_mean_size": 15.5}, "PBEsol against r²SCAN+rVV10": {"on_each_member's_sign": {"agree": 2, "disagree": 0}, "on_each_pair's_order": {"agree": 1, "disagree": 0}, "mean_difference": -82.9, "mean_absolute_difference_as_percent_of_the_mean_size": 16.3, "mean_absolute_difference_in_changes_between_members_as_percent_of_their_mean_size": 1.3}, "LDA against r²SCAN+rVV10": {"on_each_member's_sign": {"agree": 2, "disagree": 0}, "on_each_pair's_order": {"agree": 1, "disagree": 0}, "mean_difference": -33.8, "mean_absolute_difference_as_percent_of_the_mean_size": 6.6, "mean_absolute_difference_in_changes_between_members_as_percent_of_their_mean_size": 10.5}, "one-shot HSE06 against r²SCAN+rVV10": {"on_each_member's_sign": {"agree": 2, "disagree": 0}, "on_each_pair's_order": {"agree": 1, "disagree": 0}, "mean_difference": -66.5, "mean_absolute_difference_as_percent_of_the_mean_size": 13.1, "mean_absolute_difference_in_changes_between_members_as_percent_of_their_mean_size": 45.3}}}, {"quantity": "the film's gap, in eV", "methods_and_checks": ["Single points, in VASP unless another code is named, on r²SCAN+rVV10 structures that the learned potential PET-MAD searched, at 0 K with static nuclei. One-shot HSE06 is HSE06's energy and levels on r²SCAN+rVV10's orbitals, without self-consistency. The crystals' ionisation energies in HSE06, one-shot or self-consistent, against 9 from photoemission on oxides and GaN: 7% off on average (our mark is 10%), and 3 are too large in size; the changes between them are 71% off (mark 50%), and 24 of 27 go the right way. This missed our marks. A search with twice the effort, from another seed, found a lower form, by over 0.02 J/m², in 0 of 40 bare films that keep their phase. The largest gain was 0.00 J/m², or 0% of their mean surface energy. The records give the forms so found, but a film with no such start may have missed as much. One-shot gaps are wider than self-consistent ones by 10% in TiO2, 32% in CeO2, and within 5% of them in our other compounds that had both."], "members": [{"member": "Al2O3", "r²SCAN+rVV10": 4.01, "one-shot HSE06": 5.04}, {"member": "Ga2O3", "r²SCAN+rVV10": 2.44, "one-shot HSE06": 3.57}], "agreement": {"margin": 0.05, "one-shot HSE06 against r²SCAN+rVV10": {"on_each_member's_sign": {"agree": 2, "disagree": 0}, "on_each_pair's_order": {"agree": 1, "disagree": 0}, "mean_difference": 1.08, "mean_absolute_difference_as_percent_of_the_mean_size": 33.5, "mean_absolute_difference_in_changes_between_members_as_percent_of_their_mean_size": 6.4}}}, {"quantity": "the crystal's ionisation energy through the film's faces, as their mean, in eV", "methods_and_checks": ["Single points, in VASP unless another code is named, on r²SCAN+rVV10 structures that the learned potential PET-MAD searched, at 0 K with static nuclei. One-shot HSE06 is HSE06's energy and levels on r²SCAN+rVV10's orbitals, without self-consistency. The crystals' ionisation energies in HSE06, one-shot or self-consistent, against 9 from photoemission on oxides and GaN: 7% off on average (our mark is 10%), and 3 are too large in size; the changes between them are 71% off (mark 50%), and 24 of 27 go the right way. This missed our marks. A search with twice the effort, from another seed, found a lower form, by over 0.02 J/m², in 0 of 40 bare films that keep their phase. The largest gain was 0.00 J/m², or 0% of their mean surface energy. The records give the forms so found, but a film with no such start may have missed as much. One-shot gaps are wider than self-consistent ones by 10% in TiO2, 32% in CeO2, and within 5% of them in our other compounds that had both."], "members": [{"member": "Al2O3", "r²SCAN+rVV10": 8.84, "one-shot HSE06": 9.65}, {"member": "Ga2O3", "r²SCAN+rVV10": 8.38, "one-shot HSE06": 9.16}], "agreement": {"margin": 0.05, "one-shot HSE06 against r²SCAN+rVV10": {"on_each_member's_sign": {"agree": 2, "disagree": 0}, "on_each_pair's_order": {"agree": 1, "disagree": 0}, "mean_difference": 0.795, "mean_absolute_difference_as_percent_of_the_mean_size": 9.2, "mean_absolute_difference_in_changes_between_members_as_percent_of_their_mean_size": 6.5}}}, {"quantity": "the mean surface stress, in N/m", "methods_and_checks": ["Single points, in VASP unless another code is named, on r²SCAN+rVV10 structures that the learned potential PET-MAD searched, at 0 K with static nuclei. One-shot HSE06 is HSE06's energy and levels on r²SCAN+rVV10's orbitals, without self-consistency. It hasn't been checked against measurements. A search with twice the effort, from another seed, found a lower form, by over 0.02 J/m², in 0 of 40 bare films that keep their phase. The largest gain was 0.00 J/m², or 0% of their mean surface energy. The records give the forms so found, but a film with no such start may have missed as much."], "members": [{"member": "Al2O3", "r²SCAN+rVV10": 1.95}, {"member": "Ga2O3", "r²SCAN+rVV10": 2.6}]}]}